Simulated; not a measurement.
{"formula": "Rb2Bi2(SeO3)3F2", "space_group": "Cm", "property": "Raman spectrum", "method": {"name": "harmonic modes at Γ, from force constants, Born charges and Raman tensors by perturbation theory in r²SCAN, with Placzek's formula for a powder's areas at 532 nm and 300 K, off resonance", "program": "The DFT code, with our own scripts for the modes, their symmetries and their areas", "known_error": "In our tests on 40 insulators, half of 110 measured Raman lines were met within 1.4%, and nine in ten within 7%; the line of largest area was the one that is measured strongest in 8 of 10 crystals (whose spectra we took from memory), and no efficiency was set against a measured one."}, "notes": ["Strongest means of largest area. Widths aren't calculated, and a narrow line may stand taller.", "Only a few kinds of bond are examined in naming a mode's motion, so it may also stretch others.", "The vibrations are calculated without spin–orbit coupling, which can shift them with such heavy atoms.", "Stability away from Γ wasn't calculated.", "The remaining notes are on the crystal's structure and ground state.", "With spin–orbit coupling a gap in r²SCAN is usually too narrow, so it needn't be nearer the real one than the gap without."], "caution": "Some of these results are doubtful; see the notes after them.", "values": {"lines_allowed_by_symmetry": 51, "strongest_line_cm-1": 816, "strongest_line_percent_of_area": 8, "strongest_line_efficiency_1e-9_per_cm_per_sr": 85, "total_efficiency_1e-9_per_cm_per_sr": 1000, "lines": [{"frequency_cm-1": 49, "symmetry": "A″", "area_percent_of_strongest": null, "kinetic_energy_and_motion": "O 57%, Bi 17%"}, {"frequency_cm-1": 65, "symmetry": "A′", "area_percent_of_strongest": 47, "kinetic_energy_and_motion": "Bi 57%, Rb 30%"}, {"frequency_cm-1": 69, "symmetry": "A″", "area_percent_of_strongest": 13, "kinetic_energy_and_motion": "Rb 34%, Se 30%, Bi 18%"}, {"frequency_cm-1": 72, "symmetry": "A′", "area_percent_of_strongest": 23, "kinetic_energy_and_motion": "Rb 48%, Bi 40%"}, {"frequency_cm-1": 73, "symmetry": "A″", "area_percent_of_strongest": 44, "kinetic_energy_and_motion": "O 32%, Rb 24%, Bi 24%"}, {"frequency_cm-1": 79, "symmetry": "A′", "area_percent_of_strongest": 9, "kinetic_energy_and_motion": "Rb 60%, Bi 32%"}, {"frequency_cm-1": 83, "symmetry": "A′", "area_percent_of_strongest": 11, "kinetic_energy_and_motion": "Rb 55%, Se 20%"}, {"frequency_cm-1": 84, "symmetry": "A″", "area_percent_of_strongest": 8, "kinetic_energy_and_motion": "Rb 45%, Bi 29%, O 15%"}, {"frequency_cm-1": 96, "symmetry": "A′", "area_percent_of_strongest": 9, "kinetic_energy_and_motion": "Se 33%, Rb 28%, O 20%"}, {"frequency_cm-1": 96, "symmetry": "A″", "area_percent_of_strongest": 19, "kinetic_energy_and_motion": "O 41%, Rb 21%, F 19%"}, {"frequency_cm-1": 97, "symmetry": "A′", "area_percent_of_strongest": 14, "kinetic_energy_and_motion": "Rb 38%, Se 33%, O 18%"}, {"frequency_cm-1": 107, "symmetry": "A″", "area_percent_of_strongest": 28, "kinetic_energy_and_motion": "O 76%, Rb 16%; turns SeO₃ groups"}, {"frequency_cm-1": 110, "symmetry": "A′", "area_percent_of_strongest": 11, "kinetic_energy_and_motion": "Rb 35%, Se 29%, O 17%"}, {"frequency_cm-1": 116, "symmetry": "A′", "area_percent_of_strongest": 19, "kinetic_energy_and_motion": "Bi 32%, Se 32%, O 21%"}, {"frequency_cm-1": 116, "symmetry": "A″", "area_percent_of_strongest": 8, "kinetic_energy_and_motion": "O 47%, Se 27%"}, {"frequency_cm-1": 123, "symmetry": "A′", "area_percent_of_strongest": 49, "kinetic_energy_and_motion": "Se 35%, Bi 31%, O 18%"}, {"frequency_cm-1": 124, "symmetry": "A′", "area_percent_of_strongest": 52, "kinetic_energy_and_motion": "Se 37%, Rb 30%, O 15%"}, {"frequency_cm-1": 130, "symmetry": "A″", "area_percent_of_strongest": 26, "kinetic_energy_and_motion": "Se 31%, O 31%, Rb 19%"}, {"frequency_cm-1": 137, "symmetry": "A′", "area_percent_of_strongest": 8, "kinetic_energy_and_motion": "Se 52%, O 27%, Bi 19%; shifts SeO₃ groups"}, {"frequency_cm-1": 146, "symmetry": "A″", "area_percent_of_strongest": 10, "kinetic_energy_and_motion": "F 46%, O 16%"}, {"frequency_cm-1": 153, "symmetry": "A″", "area_percent_of_strongest": 5, "kinetic_energy_and_motion": "O 51%, F 23%"}, {"frequency_cm-1": 155, "symmetry": "A″", "area_percent_of_strongest": 4, "kinetic_energy_and_motion": "O 83%; turns SeO₃ groups"}, {"frequency_cm-1": 159, "symmetry": "A′", "area_percent_of_strongest": 34, "kinetic_energy_and_motion": "Se 57%, O 24%; shifts SeO₃ groups"}, {"frequency_cm-1": 187, "symmetry": "A″", "area_percent_of_strongest": 8, "kinetic_energy_and_motion": "O 90%; turns SeO₃ groups"}, {"frequency_cm-1": 194, "symmetry": "A′", "area_percent_of_strongest": 6, "kinetic_energy_and_motion": "F 78%"}, {"frequency_cm-1": 203, "symmetry": "A′", "area_percent_of_strongest": 11, "kinetic_energy_and_motion": "O 84%; turns SeO₃ groups"}, {"frequency_cm-1": 217, "symmetry": "A′", "area_percent_of_strongest": 48, "kinetic_energy_and_motion": "O 80%; turns SeO₃ groups"}, {"frequency_cm-1": 229, "symmetry": "A″", "area_percent_of_strongest": 10, "kinetic_energy_and_motion": "F 53%, O 41%"}, {"frequency_cm-1": 232, "symmetry": "A′", "area_percent_of_strongest": 10, "kinetic_energy_and_motion": "O 53%, F 40%"}, {"frequency_cm-1": 265, "symmetry": "A′", "area_percent_of_strongest": 17, "kinetic_energy_and_motion": "F 57%, O 38%"}, {"frequency_cm-1": 272, "symmetry": "A″", "area_percent_of_strongest": 7, "kinetic_energy_and_motion": "O 66%, F 29%"}, {"frequency_cm-1": 316, "symmetry": "A″", "area_percent_of_strongest": 22, "kinetic_energy_and_motion": "F 83%; stretches Bi–F"}, {"frequency_cm-1": 329, "symmetry": "A′", "area_percent_of_strongest": 35, "kinetic_energy_and_motion": "O 51%, F 42%; stretches Bi–F"}, {"frequency_cm-1": 332, "symmetry": "A″", "area_percent_of_strongest": 23, "kinetic_energy_and_motion": "O 88%; bends SeO₃ groups"}, {"frequency_cm-1": 352, "symmetry": "A′", "area_percent_of_strongest": 14, "kinetic_energy_and_motion": "O 46%, F 37%, Se 15%; bends SeO₃ groups"}, {"frequency_cm-1": 356, "symmetry": "A″", "area_percent_of_strongest": 7, "kinetic_energy_and_motion": "O 91%; bends SeO₃ groups"}, {"frequency_cm-1": 358, "symmetry": "A″", "area_percent_of_strongest": 2, "kinetic_energy_and_motion": "O 89%; bends SeO₃ groups"}, {"frequency_cm-1": 382, "symmetry": "A′", "area_percent_of_strongest": 14, "kinetic_energy_and_motion": "O 84%; bends SeO₃ groups"}, {"frequency_cm-1": 398, "symmetry": "A′", "area_percent_of_strongest": 16, "kinetic_energy_and_motion": "O 88%; bends SeO₃ groups"}, {"frequency_cm-1": 430, "symmetry": "A′", "area_percent_of_strongest": 5, "kinetic_energy_and_motion": "O 78%, Se 21%; bends SeO₃ groups"}, {"frequency_cm-1": 452, "symmetry": "A′", "area_percent_of_strongest": 4, "kinetic_energy_and_motion": "O 78%, Se 21%; bends SeO₃ groups"}, {"frequency_cm-1": 507, "symmetry": "A′", "area_percent_of_strongest": 57, "kinetic_energy_and_motion": "O 83%, Se 16%; bends SeO₃ groups"}, {"frequency_cm-1": 658, "symmetry": "A″", "area_percent_of_strongest": 75, "kinetic_energy_and_motion": "O 78%, Se 21%; stretches Se–O antisymmetrically"}, {"frequency_cm-1": 666, "symmetry": "A″", "area_percent_of_strongest": 32, "kinetic_energy_and_motion": "O 80%, Se 19%; stretches Se–O antisymmetrically"}, {"frequency_cm-1": 673, "symmetry": "A′", "area_percent_of_strongest": 22, "kinetic_energy_and_motion": "O 80%, Se 19%; stretches Se–O antisymmetrically"}, {"frequency_cm-1": 700, "symmetry": "A″", "area_percent_of_strongest": 39, "kinetic_energy_and_motion": "O 81%, Se 19%; stretches Se–O antisymmetrically"}, {"frequency_cm-1": 701, "symmetry": "A′", "area_percent_of_strongest": 55, "kinetic_energy_and_motion": "O 80%, Se 19%; stretches Se–O antisymmetrically"}, {"frequency_cm-1": 743, "symmetry": "A′", "area_percent_of_strongest": 14, "kinetic_energy_and_motion": "O 81%, Se 17%; stretches Se–O antisymmetrically"}, {"frequency_cm-1": 789, "symmetry": "A′", "area_percent_of_strongest": 29, "kinetic_energy_and_motion": "O 90%; stretches Se–O symmetrically"}, {"frequency_cm-1": 798, "symmetry": "A′", "area_percent_of_strongest": 92, "kinetic_energy_and_motion": "O 90%; stretches Se–O symmetrically"}, {"frequency_cm-1": 816, "symmetry": "A′", "area_percent_of_strongest": 100, "kinetic_energy_and_motion": "O 90%; stretches Se–O symmetrically"}], "optical_modes_by_where_symmetry_allows_them": {"Raman and infrared": "30A′ + 21A″"}, "mean_electronic_permittivity": 3.56}, "structure": {"cell": {"a": 13.189, "b": 5.971, "c": 7.719, "beta": 92.91}, "sites": [["Rb", "2a", 0, 0, 0], ["Rb", "2a", 0.4246, 0, 0.3419], ["Bi", "2a", 0.1151, 0, 0.5226], ["Bi", "2a", 0.7115, 0, 0.1821], ["Se", "2a", 0.3088, 0, 0.8973], ["Se", "2a", 0.6117, 0, 0.7498], ["Se", "2a", 0.8432, 0, 0.5623], ["O", "2a", 0.1878, 0, 0.8135], ["O", "2a", 0.5843, 0, 0.9635], ["O", "2a", 0.9415, 0, 0.4246], ["O", "4b", 0.0378, 0.2849, 0.6683], ["O", "4b", 0.2723, 0.2842, 0.4775], ["O", "4b", 0.3092, 0.2237, 0.0357], ["F", "4b", 0.0973, 0.2522, 0.2669]], "relaxed_in": "r²SCAN", "starting_structure": "a measured one from the Crystallography Open Database"}, "ground_state": {"method": "r²SCAN", "program": "dft", "energy_above_hull_meV_per_atom": 0, "magnetic_order": "none"}, "notes_on_the_results": {"notes": ["Its lines under 50 cm⁻¹ aren't counted among the strongest, in the shares or in the efficiencies. They lie close to the laser's own line, and their areas go nearly as the inverse square of an unsure frequency. As calculated, and in percent of the strongest line above 50 cm⁻¹, the area is 182 at 49 cm⁻¹.", "The line at 798 cm⁻¹ is 92% as strong as the strongest, so a small error could make them change places.", "In the vibration at 816 cm⁻¹, with the largest move of an atom taken as 0.1 Å, the first-order changes of length include +0.01 to +0.11 Å for Se–O (1.69 to 1.72 Å long, and changing most at 1.69), −0.07 to 0.00 Å for Bi–O (2.30 to 2.71 Å long, and changing most at 2.40) and −0.06 to 0.00 Å for Rb–O (2.87 to 3.40 Å long, and changing most at 2.93).", "For the three strongest lines above 50 cm⁻¹, the sites with at least 15% of the kinetic energy are: O1 (45%) and O6 (33%) in the A′ line at 816 cm⁻¹; O4 (29%), O5 (26%) and O2 (16%) in the A′ line at 798 cm⁻¹; O6 (78%) and Se1 (21%) in the A″ line at 658 cm⁻¹. An element's sites are numbered in the structure's order.", "Polar modes are given at their transverse frequencies, with only the Raman area that is scattered within about 15 cm⁻¹ of those. Their longitudinal and oblique waves scatter at other frequencies, up to 830 cm⁻¹, and are left out of the lines, the total and the shares.", "The remaining notes are on the crystal's structure and ground state.", "Without spin–orbit coupling, a wide gap in r²SCAN of an oxide of Bi is typically within about 10% of the measured edge of absorption."]}, "run_times": {"this_property": ["r²SCAN DFPT Γ-point phonons, permittivity and Born charges with their ground state (18 atoms, 36 k-points, further k-points of its own for the field's response): 70 s on 16 vCPUs (AMD EPYC).", "r²SCAN DFPT Raman tensors and χ⁽²⁾ with their ground state (18 atoms, 18 k-points, 100-point k-mesh for the density and further k-points of its own for the field's response): 2.5 min on 16 vCPUs (AMD EPYC).", "Together these used 59 vCPU-minutes."]}}